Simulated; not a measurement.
{"formula": "NaLi2TaSe4", "space_group": "P-42m", "property": "orbital make-up of the electronic states", "method": {"name": "r²SCAN+rVV10, with Löwdin's projections of the states", "program": "our DFT code", "known_error": "In our tests on 61 crystals, our DFT code and VASP agreed within 0.05 eV on a centre and 1 point on a share nine times in ten, but another choice of orbitals often changes a share by 10 to 60% of itself, and typically moves a centre by 0.1 eV, or by 0.3 for an early metal's d and 0.7 for a metal's p."}, "notes": ["Our DFT code projects the states on free atoms' orbitals, made orthogonal by Löwdin's method, and our own script averages over energy, so counts and shares are approximate.", "A shell's centre is the mean energy of the middle 80% of its filled states, over all its element's atoms, and its marks are the means around their 10% and 90% points. Its count includes its share of the bonds, so a formally empty shell has one too.", "Energies are from the valence-band top, and states are counted down to −17 eV. A shell may have gaps between its marks, so its centre is a mean and needn't be a level. Weight in a distant band can pull a mark far out, and the centre too.", "The shares of the highest filled and the lowest empty state are means over any states that are degenerate with them. Those within 0.3 eV can differ, since a flatter band nearby can outweigh that state.", "The rest of the states lies in shells that aren't named, such as most elements' outer s, or in no orbital, as between the atoms. Most metals' empty p shells aren't projected on, so their neighbours' counts and shares take in part of that weight.", "These states are calculated without spin–orbit coupling, which would split Se 4p and Ta 5d.", "The remaining notes are on the crystal's structure and ground state.", "The gap in r²SCAN+rVV10 is typically 20 to 30% too narrow, by our tests."], "structure": {"cell": {"a": 6.218, "c": 7.001}, "sites": [["Na", "1a", 0, 0, 0], ["Li", "2f", 0.5, 0, 0.5], ["Ta", "1c", 0, 0, 0.5], ["Se", "4n", 0.2257, 0.2257, 0.307]], "relaxed_in": "r²SCAN+rVV10", "starting_structure": "a calculated one from the Open Quantum Materials Database"}, "values": {"filled_shells": {"Ta 5d": {"electrons_per_atom": 3.8, "centre_eV": null, "lower_mark_eV": null, "upper_mark_eV": -1.6}, "Se 4p": {"electrons_per_atom": 4.8, "centre_eV": -1.35, "lower_mark_eV": -2.4, "upper_mark_eV": -0.3}}, "shares_within_0.3_eV_of_the_valence_band_top_percent": {"Se 4p": 98, "the rest": 1}, "shares_within_0.3_eV_of_the_conduction_band_bottom_percent": {"Ta 5d": 63, "Se 4p": 25, "the rest": 12}, "shares_of_the_highest_filled_state_percent": {"Se 4p": 99, "the rest": 1}, "shares_of_the_lowest_empty_state_percent": {"Ta 5d": 67, "Se 4p": 21, "the rest": 12}}, "ground_state": {"method": "r²SCAN+rVV10", "program": "our DFT code", "energy_above_hull_meV_per_atom": 66, "magnetic_order": "none"}, "notes_on_the_results": {"notes": ["Part of Ta 5d lies far down, among the s bands, which pull its lower mark down to −6.8 eV, and can pull its centre too, which comes out at −1.97 eV, so neither is given as a value."]}, "run_times": {"this_property": ["Our DFT code, r²SCAN+rVV10 single point with density of states (8 atoms, 4×4×4 k-mesh, 648-point k-mesh for the density of states): 10 s on 16 vCPUs (AMD EPYC)."]}}